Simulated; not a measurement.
{"stack_from_the_bottom_up": "W(110) | about 28 O atoms per nm² | W(110)", "subject": "The electrical resistance and the adhesion of a join that holds foreign atoms, such as an etch, a precursor or the air leaves, as at the floor of a via in a chip's wiring.", "series": ["Conductors on both sides of about 28 O atoms per nm² (what changes is the conductor)", "W(110) | about 28 O atoms per nm² | another conductor (what changes is that conductor, and with it the match of the lattices)", "O between two crystals of W(110) (what changes is its amount)"], "method": {"structure": "Plane-wave PAW r²SCAN in our DFT code, at 0 K, with a smooth cutoff centred on 540 eV and no spin–orbit coupling. The slab has 96 atoms and 57 Å², with vacuum beyond it and a dipole correction. Its crystals share one plane lattice, at which each bulk was relaxed along the normal. Each lead's outer planes keep that bulk's spacing, and the upper ones move as one block. The rest was relaxed with 14 k-points in the plane and 0.2 eV of Gaussian smearing, without spin.", "search": "The learned potentials PET-MAD-XS and PET-MAD proposed forms, in 2,115 relaxations and short anneals. Those varied each crystal's translation and twin, the foreign atoms' places, and the number of each lead's atoms at its face (by whole formula units), which come from or go to its bulk. The first, independent searches ended 0.00, 0.09, 0.09 and 0.09 J/m² over PET-MAD's lowest, and others went on from their forms, so a lower one may well exist. r²SCAN relaxed 12 forms, and the lowest that kept both leads' crystals whole is given. The faces, their orientation and the repeat were chosen, and the foreign atoms were kept at the join and from forming a gas's molecules, so their loss wasn't tried.", "resistance": "Landauer transmission at zero bias between two semi-infinite perfect crystals, from plane-wave PAW DFT in our DFT code, in r²SCAN, PBEsol, LAK (the meta-GGA of Lebeda, Aschebrock and Kümmel) and PBEsol+SOC (with spin–orbit coupling), all on one structure. The junction's potential comes from a slab of 176 atoms, with about 15 Å or more of each crystal, k-points that span 38 Å or more, a Gaussian smearing of 0.1 eV and no search for lower electronic states. Each crystal's potential comes from a bulk run of its own. The plane waves fade out smoothly around 540 eV in r²SCAN, 510 eV in PBEsol, 570 eV in LAK and 510 eV in PBEsol+SOC. The conductance per area, G, is averaged over the electrons' energies at 300 K, with the atoms at rest, and is summed over 1,068 inequivalent k-points in r²SCAN, which the program refined. With G₁ and G₂ the perfect crystals' ballistic conductances, the specific resistance is 1/G − (1/G₁ + 1/G₂)/2, a formula that takes the arriving electrons' directions to be randomised. 1 fΩ m² is 10⁻¹⁵ Ω m².", "adhesion": "The work of separation is the least that was found for a cut at the join, with the foreign atoms free to take any place on either face, so a fast crack may need more. The leads' atoms only relax after each such move, though that can rebuild a face. None comes from or goes to the bulk on parting, so the faces keep any vacancies of the join. The potentials relaxed 696 partings, and r²SCAN their best 2. Those came from two independent searches, whose works agreed within 0.01 J/m². They tried other places for the foreign atoms only in cuts that ran among them or within about a plane of the nearest, though then from any depth, and only relaxed the other cuts. Each half keeps the stack's plane lattice, and was shaken and relaxed by r²SCAN, with no other search for reconstructions. The energies are single points with 30 k-points and 0.15 eV of smearing, extrapolated to none, each with a search for lower electronic states, which tries other magnetic orders in r²SCAN only. PBEsol and RPBE use r²SCAN's structures, scaled evenly to their own mean volume of the two leads."}, "checks_and_errors": {"resistance": "This method missed its lab check. On sharp joins of 27 pairs of elemental metals, the main method differed from the resistances measured in cold, mostly sputtered multilayers by a factor of 1.8 on average, with 16 too high, and several off by over threefold. A magnet counted by a quarter of the sum of its two spins' resistances. Without the 4 pairs that mix most in those samples the mean factor was 1.6. Where two pairs' measurements differ by over 75%, it ordered them rightly 83% of the time. Through a layer of h-BN it was many orders of magnitude under the one measurement, whose transferred sheet may not have been in clean contact. We found no usable measurement for a conducting liner, a residue or a compound's join. As a second code, SIESTA with TBtrans repeated 88 of our smaller junctions in PBEsol, on the same structures and by the same formula. Of those, 53 had a liner or residue, and 81 were drawn at random. It gave no result on 2 more. It hadn't finished 2 more. Our DFT code's whole resistance differed from SIESTA's by a median 1.9%, and by at most 17%.", "adhesion": "Works of adhesion missed our lab check, on 12 similar pairs, nearly all with Cu. Clean cells at 0 K differed from the measurements, most of which were made hot, by 99% of their size on average (10 too high).", "our_tests_of_these_stacks": "In 12 stacks, longer leads with refined k-points moved the resistance by under 4%, but by 9% through graphene. In eight, denser k-points moved the work by under 1%. The structure is far less sure. Nearly tied forms have differed twofold in resistance. In ten such joins a repeat of 1.6 to 2 times the area, with nearly the same amount, changed the resistance by a median 11% and by up to 33%. It changed the work by a median 11% and by up to 43%, except that the weakest join's doubled. Those changes include any misses of the searches. In 12 drawn at random, a search of twice the effort from another seed ended over 0.01 J/m² lower twice and higher twice, by up to 0.09 J/m² (about 4% of a typical work). ", "limits": "A join with foreign atoms is in the lowest form that was found with the conductors' faces free to rearrange, and not as a process would leave it. Leads of one conductor are aligned or twinned, so their clean join has no ordinary grain boundary and little or no resistance, whereas two conductors' has its own. The repeat is too small for wide islands. Semilocal functionals can make an oxide or a halide conduct too well."}, "layers_in_r²SCAN": {"lower W": {"crystal": "bcc", "surface_cells": 8, "principal_strains_in_the_plane_percent": [0.0, 0.0], "strain_along_the_normal_percent": 0.0}, "O": {"atoms": {"O": 16}, "atoms_per_nm2": 28.2, "range_of_their_heights_A": 2.66}, "upper W": {"crystal": "bcc", "surface_cells": 8, "principal_strains_in_the_plane_percent": [0.0, 0.0], "strain_along_the_normal_percent": 0.0, "least_angle_between_its_closest_rows_and_those_of_the_crystal_below_deg": 0}, "the_conductor's_atoms_at_the_join_beyond_two_perfect_faces": 0}, "resistance": {"by_method": {"r²SCAN": {"specific_resistance_fOhm_m2": 112, "conductance_per_fOhm_m2": 0.00883, "perfect_crystal's_ballistic_conductance_per_fOhm_m2": 0.802, "percent_of_channels_reflected": 98.9, "program's_estimate_of_the_k_sum's_error_in_the_conductance_percent": 1.0}, "PBEsol": {"specific_resistance_fOhm_m2": 97.2, "conductance_per_fOhm_m2": 0.01017, "perfect_crystal's_ballistic_conductance_per_fOhm_m2": 0.884, "percent_of_channels_reflected": 98.9, "program's_estimate_of_the_k_sum's_error_in_the_conductance_percent": 1.0}, "LAK": {"specific_resistance_fOhm_m2": 106, "conductance_per_fOhm_m2": 0.009285, "perfect_crystal's_ballistic_conductance_per_fOhm_m2": 0.699, "percent_of_channels_reflected": 98.7, "program's_estimate_of_the_k_sum's_error_in_the_conductance_percent": 1.0}, "PBEsol+SOC": {"specific_resistance_fOhm_m2": 100, "conductance_per_fOhm_m2": 0.009836, "perfect_crystal's_ballistic_conductance_per_fOhm_m2": 0.75, "percent_of_channels_reflected": 98.7, "program's_estimate_of_the_k_sum's_error_in_the_conductance_percent": 0.9}}, "range_across_methods_as_percent_of_their_mean": 14.2, "what_it_adds_to_a_via_of_10_by_10_nm_in_r²SCAN_ohm": 1120}, "adhesion": {"the weakest cut": {"work_of_separation_J_m2": {"r²SCAN": 0.09, "PBEsol": 0.0, "RPBE": -0.12}, "O_atoms_on_each_half": {"lower": 8, "upper": 8}, "outer_layers_of_each_relaxed_half_ending_at_its_face": {"lower": "8 W / 8 W / 8 O", "upper": "8 W / 8 W / 8 O"}, "work_functions_of_the_parted_faces_in_r²SCAN_eV": {"lower half": 6.42, "upper half": 6.42}}}, "with_copper_for_comparison": {"Cu(111) | about 28 O atoms per nm² | Cu(111)": {"specific_resistance_fOhm_m2": {"r²SCAN": 71.8, "PBEsol": 53.6, "LAK": 84.1}, "work_of_separation_J_m2": {"r²SCAN": 1.22, "PBEsol": 1.03, "RPBE": 0.43}, "notes": ["On parting, 21 Cu of the leads moved by over 1 Å (up to 3.6), and the work includes whatever that rebuilding gains."]}}, "bonds_and_charges_in_r²SCAN": {"O": {"its_atoms": {"O": {"atoms": 16, "mean_bader_charge_e": -1.08}}, "their_neighbours": {"O-O": {"shortest_A": 2.74}, "O-W": {"shortest_A": 2.0, "within_2.53_A": {"for_each_atom": 3.0, "mean_A": 2.05}}}, "the_leads'_atoms_that_it_touches_beyond_that_range": {"W": {"atoms": 16, "mean_bader_charge_e": 1.06}}}, "the leads' deeper relaxed planes": {"lower W": {"W": {"atoms": 16, "mean_bader_charge_e": 0.02}}, "upper W": {"W": {"atoms": 16, "mean_bader_charge_e": 0.02}}}, "net_bader_charge_e_per_nm2": {"O": -30.4}}, "notes": ["From the bottom up, the repeat's layers of atoms around the O are 8 W / 8 W / 8 O / 8 O / 8 W / 8 W, with 2.2, 1.2, 2.7, 1.2 and 2.2 Å between their mean heights. One plane there is crossed by no bond of under 3.16 Å between the leads' atoms.", "A small or negative work, as in r²SCAN, PBEsol and RPBE, is unsure, since these methods have no long-range dispersion and only r²SCAN relaxed the gap. A negative one can mean that the rearranged halves lie lower, or that the faces repel at that gap in that method."], "structure": {"about": "The relaxed slab. Its first 16 atoms and its next 16 are perfect crystal, which the lower and the upper lead continue.", "cell_A": [[7.7624, 0.0, 0.0], [2.5875, 7.3185, 0.0], [0.0, 0.0, 37.0]], "atoms_A": [["W", 5.175, 3.659, 8.741], ["W", 5.175, 6.404, 8.741], ["W", 2.587, 1.83, 8.741], ["W", 2.587, 4.574, 8.741], ["W", 0.0, 0.0, 8.741], ["W", 7.762, 2.744, 8.741], ["W", 7.762, 5.489, 8.741], ["W", 5.175, 0.915, 8.741], ["W", 6.469, 4.574, 6.5], ["W", 3.881, 0.0, 6.5], ["W", 3.881, 2.744, 6.5], ["W", 3.881, 5.489, 6.5], ["W", 1.294, 0.915, 6.5], ["W", 1.294, 3.659, 6.5], ["W", 9.056, 6.404, 6.5], ["W", 6.469, 1.83, 6.5], ["W", 1.324, 0.873, 27.247], ["W", 3.912, 5.447, 27.247], ["W", 3.912, 2.703, 27.247], ["W", 6.499, 7.277, 27.247], ["W", 6.499, 4.532, 27.247], ["W", 6.499, 1.788, 27.247], ["W", 9.087, 6.362, 27.247], ["W", 1.324, 3.618, 27.247], ["W", 2.618, 1.788, 29.488], ["W", 5.205, 6.362, 29.488], ["W", 5.205, 3.618, 29.488], ["W", 5.205, 0.873, 29.488], ["W", 7.793, 5.447, 29.488], ["W", 7.793, 2.703, 29.488], ["W", 2.618, 7.277, 29.488], ["W", 2.618, 4.532, 29.488], ["W", 1.361, 0.814, 15.479], ["W", 1.361, 3.559, 15.478], ["W", 9.123, 6.303, 15.479], ["W", 6.536, 1.729, 15.479], ["W", 6.536, 4.474, 15.479], ["W", 6.536, 7.218, 15.479], ["W", 3.948, 2.644, 15.479], ["W", 3.948, 5.388, 15.479], ["W", 2.61, 1.798, 13.238], ["W", 2.61, 4.542, 13.238], ["W", 2.61, 7.286, 13.238], ["W", 7.785, 2.712, 13.238], ["W", 7.785, 5.457, 13.238], ["W", 5.197, 0.883, 13.238], ["W", 5.197, 3.627, 13.238], ["W", 5.197, 6.372, 13.238], ["W", 3.885, 2.737, 10.982], ["W", 3.885, 5.481, 10.982], ["W", 1.298, 0.907, 10.982], ["W", 1.298, 3.652, 10.982], ["W", 9.06, 6.396, 10.982], ["W", 6.473, 1.822, 10.982], ["W", 6.473, 4.566, 10.982], ["W", 6.473, 7.311, 10.982], ["W", 7.859, 5.346, 20.51], ["W", 7.859, 2.602, 20.51], ["W", 2.685, 7.176, 20.51], ["W", 2.685, 4.432, 20.51], ["W", 2.685, 1.687, 20.51], ["W", 5.272, 6.261, 20.51], ["W", 5.272, 3.517, 20.51], ["W", 5.272, 0.772, 20.51], ["W", 9.109, 6.33, 22.751], ["W", 1.346, 3.586, 22.751], ["W", 1.346, 0.841, 22.751], ["W", 3.934, 5.415, 22.751], ["W", 3.934, 2.671, 22.751], ["W", 6.521, 7.245, 22.751], ["W", 6.521, 4.5, 22.751], ["W", 6.521, 1.756, 22.751], ["W", 2.622, 7.269, 25.006], ["W", 2.622, 4.525, 25.006], ["W", 2.622, 1.78, 25.006], ["W", 5.209, 6.354, 25.006], ["W", 5.209, 3.61, 25.006], ["W", 5.209, 0.866, 25.006], ["W", 7.797, 5.44, 25.006], ["W", 7.797, 2.695, 25.006], ["O", 4.879, 1.327, 16.662], ["O", 4.879, 4.072, 16.663], ["O", 1.028, 1.285, 19.326], ["O", 4.879, 6.816, 16.663], ["O", 3.615, 3.115, 19.326], ["O", 6.203, 2.2, 19.326], ["O", 8.79, 4.03, 19.326], ["O", 8.79, 6.774, 19.326], ["O", 6.203, 4.944, 19.326], ["O", 7.467, 3.157, 16.663], ["O", 3.615, 0.37, 19.326], ["O", 7.467, 5.901, 16.663], ["O", 2.291, 2.242, 16.663], ["O", 7.466, 0.412, 16.663], ["O", 3.615, 5.859, 19.326], ["O", 2.291, 4.987, 16.663]]}, "run_times": ["r²SCAN relaxation of a bulk crystal, in our DFT code (1 atoms): 5 s on 8 vCPUs (AMD EPYC).", "r²SCAN relaxation of the bulk crystals on their common plane lattice, in our DFT code (1 atoms): 9 s on 16 vCPUs (AMD EPYC).", "search for the stack's forms with the learned potentials PET-MAD-XS and PET-MAD, 7 runs (96 to 97 atoms): 1,158 to 3,548 s each on 16 vCPUs (AMD EPYC, Intel Xeon).", "r²SCAN relaxation of the stack, in our DFT code, 11 runs (96 to 100 atoms): 18 to 70 s each on one H200.", "r²SCAN single point of a strained bulk crystal, in our DFT code (1 atoms): 16 s on 16 vCPUs (AMD EPYC).", "r²SCAN relaxation of the stack, in our DFT code, which ended unfinished (97 atoms): 96 s on one H200.", "r²SCAN relaxation of the stack, in our DFT code (99 atoms): 34 s on one H100.", "r²SCAN single point, in our DFT code, 3 runs (48 to 96 atoms): 27 to 54 s each on one H200.", "search for the weakest cut with the learned potentials PET-MAD-XS and PET-MAD, 2 runs (96 atoms): 236 to 326 s each on 16 vCPUs (AMD EPYC).", "r²SCAN relaxation of one of the parted halves, in our DFT code, 4 runs (48 atoms): 9 to 12 s each on one H200.", "PBEsol relaxation of a bulk crystal, in our DFT code (1 atoms): 5 s on 16 vCPUs (AMD EPYC).", "PBEsol single point, in our DFT code, 3 runs (48 to 96 atoms): 15 to 29 s each on one H200.", "RPBE relaxation of a bulk crystal, in our DFT code (1 atoms): 6 s on 16 vCPUs (AMD EPYC).", "RPBE single point, in our DFT code, 3 runs (48 to 96 atoms): 15 to 28 s each on one H200.", "r²SCAN transmission in our DFT code, 2 runs (176 atoms): 116 to 609 s each on one H200.", "PBEsol transmission in our DFT code, 2 runs (176 atoms): 108 to 468 s each on one H200.", "LAK transmission in our DFT code, 2 runs (176 atoms): 117 to 609 s each on one H200.", "PBEsol+SOC transmission in our DFT code, 2 runs (176 atoms): 775 to 3,349 s each on one H200."]}